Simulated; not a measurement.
{"formula": "La3AsS6", "space_group": "Cmc2_1", "property": "electric field gradients and quadrupole couplings", "method": {"name": "r²SCAN+rVV10", "program": "dft", "known_error": "In our tests on 74 crystals, 83 quadrupole couplings of various elements lay typically 10% from the measured ones, and within 25% four times in five, though small ones can be far off."}, "notes": ["The gradients are for atoms at rest. Vzz is the tensor's principal value of largest size. A coupling is the size of eQVzz/h, for the isotope's tabulated quadrupole moment Q (Stone, IAEA, INDC(NDS)-0833, 2021). A site's number counts its element's sites in the structure's order.", "The remaining notes are on the crystal's structure and ground state.", "The gap in r²SCAN+rVV10 is typically 20 to 30% too narrow, by our tests."], "caution": "Some of these results are doubtful; see the notes after them.", "structure": {"cell": {"a": 11.015, "b": 13.647, "c": 7.196}, "sites": [["La", "4a", 0, 0.103, 0], ["La", "8b", 0.1879, 0.3976, 0.0655], ["As", "4a", 0, 0.3217, 0.6349], ["S", "4a", 0, 0.2792, 0.2089], ["S", "4a", 0, 0.4722, 0.7977], ["S", "8b", 0.1586, 0.2445, 0.7728], ["S", "8b", 0.1621, 0.0202, 0.2825]], "relaxed_in": "r²SCAN+rVV10", "starting_structure": "a calculated one from the Alexandria database"}, "values": {"sites": {"La1": {"Vzz_1e21_V_per_m2": -8.53, "asymmetry": 0.14, "isotope": "139La", "quadrupole_coupling_size_MHz": 42.5, "highest_NQR_line_MHz": 9.08}, "La2": {"Vzz_1e21_V_per_m2": -13.8, "asymmetry": 0.8, "isotope": "139La", "quadrupole_coupling_size_MHz": 68.9, "highest_NQR_line_MHz": 13.8}, "As": {"Vzz_1e21_V_per_m2": -12.2, "asymmetry": 0.33, "Vzz_axis": "at 56° to its shortest bond (to S)", "isotope": "75As", "quadrupole_coupling_size_MHz": 91.4, "highest_NQR_line_MHz": 46.5}, "S1": {"Vzz_1e21_V_per_m2": 2.31, "asymmetry": 0.06, "isotope": "33S", "quadrupole_coupling_size_MHz": 3.87, "highest_NQR_line_MHz": 1.94}, "S2": {"Vzz_1e21_V_per_m2": 12.7, "asymmetry": 0.0, "isotope": "33S", "quadrupole_coupling_size_MHz": 21.3, "highest_NQR_line_MHz": 10.7}, "S3": {"Vzz_1e21_V_per_m2": 15.3, "asymmetry": 0.16, "isotope": "33S", "quadrupole_coupling_size_MHz": 25.7, "highest_NQR_line_MHz": 12.9}, "S4": {"Vzz_1e21_V_per_m2": 0.82, "asymmetry": 0.91, "isotope": "33S", "quadrupole_coupling_size_MHz": 1.38, "highest_NQR_line_MHz": 0.778}}}, "ground_state": {"method": "r²SCAN+rVV10", "program": "dft", "energy_above_hull_meV_per_atom": 69, "magnetic_order": "none"}, "notes_on_the_results": {"notes": ["By Löwdin's projections, As's p orbital along the axis of Vzz holds 1.03 electrons, and the two across it 0.81 each on average. These counts move charge from anions to cations, so they compare only between sites with like neighbours, and to about 0.03 electron. In our tests such counts followed large changes of a gradient, but not always those of about 10%.", "Where the asymmetry is near 1, Vzz's sign and axis say little."]}, "run_times": {"this_property": ["r²SCAN+rVV10 single point with electric field gradients (20 atoms, 90 k-points): 21 s on 16 vCPUs (AMD EPYC).", "r²SCAN+rVV10 single point (20 atoms, 90 k-points): 37 s on 16 vCPUs (AMD EPYC).", "Together these used 15 vCPU-minutes."]}}